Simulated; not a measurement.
{"formula": "La2AuAl3", "space_group": "P6_3/mmc", "property": "electric field gradients and quadrupole couplings", "method": {"name": "r²SCAN", "program": "dft", "known_error": "These runs use's own PAW data, which differ from the ground state's."}, "notes": ["The gradients are for atoms at rest. Vzz is the tensor's principal value of largest size. A coupling is the size of eQVzz/h, for the isotope's tabulated quadrupole moment Q (Stone, IAEA, INDC(NDS)-0833, 2021).", "Spin–orbit coupling is left out, which can move the gradients at and beside Au. In our tests it moved some heavy elements' by next to nothing, and Bi's in Bi₂Se₃ by over half."], "caution": "Some of these results are doubtful; see the notes after them.", "values": {"sites": {"La": {"Vzz_1e21_V_per_m2": 17.6, "asymmetry": 0.0, "isotope": "139La", "quadrupole_coupling_size_MHz": 87.9, "highest_NQR_line_MHz": 18.8}, "Au": {"Vzz_1e21_V_per_m2": -0.16, "asymmetry": 0.0, "Vzz_axis": "along c", "isotope": "197Au", "quadrupole_coupling_size_MHz": 2.1, "highest_NQR_line_MHz": 1.05}, "Al": {"Vzz_1e21_V_per_m2": 1.6, "asymmetry": 0.23, "isotope": "27Al", "quadrupole_coupling_size_MHz": 5.67, "highest_NQR_line_MHz": 1.68}}}, "structure": {"cell": {"a": 5.851, "c": 8.865}, "sites": [["La", "4f", "1/3", "2/3", 0.0794], ["Au", "2a", 0, 0, 0], ["Al", "6h", 0.8339, 0.6678, 0.25]], "relaxed_in": "r²SCAN", "starting_structure": "a calculated one from the Alexandria database"}, "ground_state": {"method": "r²SCAN", "program": "dft", "energy_above_hull_meV_per_atom": 38, "magnetic_order": "none"}, "notes_on_the_results": {"notes": ["At Au, a coarser mesh of k-points changes the gradient by 25%.", "By Löwdin's projections in the DFT code, Au's d orbitals hold 9.53 electrons, and dxy + dx²−y² − (dxz + dyz)/2 − dz² is +0.02, with z along the axis of Vzz. These counts move charge from anions to cations, so they compare only between sites with like neighbours, and to about 0.03 electron. A positive imbalance makes Vzz more positive, but uneven p orbitals, which aren't counted, often outweigh it.", "The gradient at Au is less sure than the known error says. Those of linear gold(I) were 11 to 38% too small, and those of square-planar gold(III) up to 1.9 mm/s off, most of all where the measured one is near zero.", "At La and Al, a coarser mesh of k-points may change the gradient by up to a quarter, or by 0.04 × 10²¹ V/m² where it is small."]}, "run_times": {"this_property": ["r²SCAN single point with electric field gradients (12 atoms, 847 k-points): 57 s on 4 vCPUs (Intel Xeon).", "r²SCAN single point with electric field gradients on a coarser k-mesh as a check (12 atoms, 486 k-points): 30 s on 4 vCPUs (Intel Xeon).", "r²SCAN single point (12 atoms, 486 k-points): 24 s on 4 vCPUs (AMD EPYC).", "Together these used 7.4 vCPU-minutes."]}}